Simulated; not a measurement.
{"formula": "CsHP2O6", "space_group": "P-1", "property": "electric field gradients and quadrupole couplings", "method": {"name": "r²SCAN", "program": "dft", "known_error": "In our tests on 74 crystals, 83 quadrupole couplings of various elements lay typically 10% from the measured ones, and within 25% four times in five, though small ones can be far off."}, "notes": ["The gradients are for atoms at rest. Vzz is the tensor's principal value of largest size. A coupling is the size of eQVzz/h, for the isotope's tabulated quadrupole moment Q (Stone, IAEA, INDC(NDS)-0833, 2021). A site's number counts its element's sites in the structure's order.", "Our tests had no ²H. Where water or a CH₃, NH₃ or NH₄ group turns, a measured coupling is an average, and can be far smaller.", "The remaining notes are on the crystal's structure and ground state.", "The gap in r²SCAN is typically 20 to 30% too narrow, by our tests."], "caution": "The crystal's structure or ground state is in some doubt; see the notes after the results.", "structure": {"cell": {"a": 4.626, "b": 8.158, "c": 9.262, "alpha": 93.99, "beta": 106.22, "gamma": 105.37}, "sites": [["Cs", "2i", 0.26, 0.177, 0.3673], ["H", "2i", 0.2773, 0.7038, 0.8955], ["P", "2i", -0.0537, 0.6021, 0.2575], ["P", "2i", 0.5328, 0.2287, 0.8527], ["O", "2i", 0.2225, 0.5856, 0.762], ["O", "2i", 0.0572, 0.7093, 0.4081], ["O", "2i", 0.2661, 0.3115, 0.8681], ["O", "2i", 0.228, 0.6105, 0.1844], ["O", "2i", 0.4255, 0.0767, 0.7352], ["O", "2i", 0.3129, 0.7994, 0.9854]], "relaxed_in": "r²SCAN", "starting_structure": "a guess, made by putting other elements into another crystal's structure, and relaxing or resizing it with learned potentials"}, "values": {"sites": {"Cs": {"Vzz_1e21_V_per_m2": -8.37, "asymmetry": 0.38, "isotope": "133Cs", "quadrupole_coupling_size_MHz": 0.694, "highest_NQR_line_MHz": 0.147}, "H": {"Vzz_1e21_V_per_m2": 1.64, "asymmetry": 0.15, "isotope": "2H", "quadrupole_coupling_size_MHz": 0.113, "highest_NQR_line_MHz": 0.089}, "P1": {"Vzz_1e21_V_per_m2": -8.94, "asymmetry": 0.44}, "P2": {"Vzz_1e21_V_per_m2": -6.97, "asymmetry": 0.39}, "O1": {"Vzz_1e21_V_per_m2": 8.59, "asymmetry": 0.14, "Vzz_axis": "towards a neighbouring P", "isotope": "17O", "quadrupole_coupling_size_MHz": 5.32, "highest_NQR_line_MHz": 1.59}, "O2": {"Vzz_1e21_V_per_m2": 7.43, "asymmetry": 0.23, "Vzz_axis": "towards a neighbouring P", "isotope": "17O", "quadrupole_coupling_size_MHz": 4.6, "highest_NQR_line_MHz": 1.37}, "O3": {"Vzz_1e21_V_per_m2": 12.9, "asymmetry": 0.5, "Vzz_axis": "at 25° to its shortest bond (to P)", "isotope": "17O", "quadrupole_coupling_size_MHz": 8.01, "highest_NQR_line_MHz": 2.3}, "O4": {"Vzz_1e21_V_per_m2": 13.0, "asymmetry": 0.43, "Vzz_axis": "at 25° to its shortest bond (to P)", "isotope": "17O", "quadrupole_coupling_size_MHz": 8.06, "highest_NQR_line_MHz": 2.34}, "O5": {"Vzz_1e21_V_per_m2": 7.52, "asymmetry": 0.17, "Vzz_axis": "towards a neighbouring P", "isotope": "17O", "quadrupole_coupling_size_MHz": 4.65, "highest_NQR_line_MHz": 1.39}, "O6": {"Vzz_1e21_V_per_m2": 11.2, "asymmetry": 0.62, "Vzz_axis": "at 37° to the line to its nearest atom, an H", "isotope": "17O", "quadrupole_coupling_size_MHz": 6.94, "highest_NQR_line_MHz": 1.96}}}, "ground_state": {"method": "r²SCAN", "program": "dft", "energy_above_hull_meV_per_atom": 0, "magnetic_order": "none"}, "notes_on_the_results": {"notes": ["By Löwdin's projections, O3's p orbital along the axis of Vzz holds 1.48 electrons, and the two across it 1.80 each on average; O4's p orbital along the axis of Vzz holds 1.48 electrons, and the two across it 1.80 each on average; O6's p orbital along the axis of Vzz holds 1.47 electrons, and the two across it 1.79 each on average. These counts move charge from anions to cations, so they compare only between sites with like neighbours, and to about 0.03 electron. In our tests such counts followed large changes of a gradient, but not always those of about 10%.", "The remaining notes are on the crystal's structure and ground state.", "The crystal's relaxation moved far from the starting structure."]}, "run_times": {"this_property": ["r²SCAN single point with electric field gradients (20 atoms, 128 k-points): 9 s on 16 vCPUs (AMD EPYC).", "r²SCAN single point (20 atoms, 128 k-points): 11 s on 16 vCPUs (AMD EPYC).", "Together these used 5.3 vCPU-minutes."]}}